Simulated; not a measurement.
{"formula": "SrTb2Se4", "space_group": "Pnma", "property": "orbital make-up of the electronic states", "method": {"name": "r²SCAN+rVV10, with Löwdin's projections of the states", "program": "our DFT code", "known_error": "In our tests on 61 crystals, our DFT code and VASP agreed within 0.05 eV on a centre and 1 point on a share nine times in ten, but another choice of orbitals often changes a share by 10 to 60% of itself, and typically moves a centre by 0.1 eV, or by 0.3 for an early metal's d and 0.7 for a metal's p."}, "notes": ["Our DFT code projects the states on free atoms' orbitals, made orthogonal by Löwdin's method, and our own script averages over energy, so counts and shares are approximate.", "A shell's centre is the mean energy of the middle 80% of its filled states, over all its element's atoms, and its marks are the means around their 10% and 90% points. Its count includes its share of the bonds, so a formally empty shell has one too.", "Energies are from the valence-band top, and states are counted down to −17 eV. A shell may have gaps between its marks, so its centre is a mean and needn't be a level. Weight in a distant band can pull a mark far out, and the centre too.", "The shares of the highest filled and the lowest empty state are means over any states that are degenerate with them. Those within 0.3 eV can differ, since a flatter band nearby can outweigh that state.", "The rest of the states lies in shells that aren't named, such as most elements' outer s, or in no orbital, as between the atoms. Most metals' empty p shells aren't projected on, so their neighbours' counts and shares take in part of that weight.", "The empty d shell of Sr is projected on for the shares, and not for the counts.", "The d shells of Sr and Tb are wide enough to take in part of the neighbours' states, so their weight in the filled states can be too high.", "These states are calculated without spin–orbit coupling, which would split Se 4p.", "The remaining notes are on the crystal's structure and ground state.", "Tb is calculated as trivalent, with its 4f electrons held in the core, so their moment and levels are left out. Its PAW file is pslibrary's, regenerated with an added f projector that was set by agreement with VASP.", "The gap in r²SCAN+rVV10 is typically 20 to 30% too narrow, by our tests."], "caution": "The crystal's structure or ground state is in some doubt; see the notes after the results.", "values": {"filled_shells": {"Tb 5d": {"electrons_per_atom": 1.8, "centre_eV": null, "lower_mark_eV": null, "upper_mark_eV": -1.2}, "Se 4p": {"electrons_per_atom": 4.9, "centre_eV": -1.97, "lower_mark_eV": -3.3, "upper_mark_eV": -0.8}}, "shares_within_0.3_eV_of_the_valence_band_top_percent": {"Se 4p": 93, "Tb 5d": 4, "Sr 4d": 1, "the rest": 2}, "shares_within_0.3_eV_of_the_conduction_band_bottom_percent": {"Tb 5d": 64, "Sr 4d": 22, "Se 4p": 7, "the rest": 7}, "shares_of_the_highest_filled_state_percent": {"Se 4p": 96, "Tb 5d": 2, "the rest": 2}, "shares_of_the_lowest_empty_state_percent": {"Tb 5d": 63, "Sr 4d": 24, "Se 4p": 4, "the rest": 8}}, "structure": {"cell": {"a": 12.512, "b": 4.137, "c": 14.929}, "sites": [["Sr", "4c", 0.2418, 0.25, 0.1642], ["Tb", "4c", 0.0665, 0.25, 0.3901], ["Tb", "4c", 0.0817, 0.25, 0.9012], ["Se", "4c", 0.0887, 0.25, 0.5791], ["Se", "4c", 0.2929, 0.25, 0.8252], ["Se", "4c", 0.368, 0.25, 0.5291], ["Se", "4c", 0.4761, 0.25, 0.2841]], "relaxed_in": "r²SCAN+rVV10", "starting_structure": "a calculated one from the Materials Project"}, "ground_state": {"method": "r²SCAN+rVV10", "program": "our DFT code", "energy_above_hull_meV_per_atom": 0, "magnetic_order_without_4f_moments": "none"}, "notes_on_the_results": {"notes": ["Part of Tb 5d lies far down, among the s bands, which pull its lower mark down to −11.1 eV, and can pull its centre too, which comes out at −3.11 eV, so neither is given as a value.", "The remaining notes are on the crystal's structure and ground state.", "Learned potentials relaxed some other structures of this formula and put them higher, and DFT didn't calculate them, so one may still be lower."]}, "run_times": {"this_property": ["Our DFT code, r²SCAN+rVV10 single point with density of states, 2 runs (28 atoms, 54 k-points, 280-point k-mesh for the density of states): 2.5 to 2.6 min each on 16 vCPUs (AMD EPYC).", "Of these, the runs added for the analysis of the shells (methods run: r²SCAN+rVV10) used 42 vCPU-minutes.", "Of these, the runs added for the analysis of the band edges (methods run: r²SCAN+rVV10) used 40 vCPU-minutes.", "A calculation may also rest on runs that weren't added for it."]}}